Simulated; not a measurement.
{"formula": "Y4SbPSe2", "space_group": "P2/m", "property": "relaxed structure and formation energy", "method": {"name": "r²SCAN+rVV10", "program": "dft"}, "notes": ["A learned potential took the relaxation's first steps, and DFT finished it. No distortion of lower symmetry was looked for, except any that an order of spins or orbitals brings, so the crystal may be unstable against one.", "The values with spin–orbit coupling rest on a further run, with no atom moved. All the others leave it out.", "The hull is built from a list of measured and predicted phases of these elements, in the same method. Most of those were relaxed by a learned potential and then loosely by DFT, which in a few left the potential's cell as it was.", "In our tests the cohesive energies of 22 transition metals missed by 0.4 eV per atom on average, and a compound carries its elements' errors in proportion.", "The states at the Fermi level are averaged over about 0.1 eV.", "A label such as Y1 counts that element's sites, in the structure's order.", "Our list of phases has no other structure of this formula, so none was compared."], "values": {"formation_energy_eV_per_atom": -1.87, "energy_above_hull_meV_per_atom": 39, "cohesive_energy_eV_per_atom": 5.51, "band_gap_eV": 0.0, "states_at_fermi_level_per_eV_per_atom": 0.37, "unenhanced_sommerfeld_coefficient_mJ_per_K2_per_mol_of_atoms": 0.87, "density_g_per_cm3": 5.54, "volume_Å3_per_atom": 24.95, "magnetic_order": "none", "formation_energy_with_spin_orbit_eV_per_atom": -1.87, "band_gap_with_spin_orbit_eV": 0.0, "states_at_fermi_level_with_spin_orbit_per_eV_per_atom": 0.37, "dimensions_of_bonding": 3, "is_polar": false, "nearest_neighbours_Å": {"Y–P": 2.82, "Y–Se": 2.88, "Y–Sb": 2.97}, "neighbours": {"Y1": "2 P at 2.83 Å, 3 Se (1 at 2.88 and 2 at 3.02 Å) and 1 Sb at 2.97 Å", "Y2": "1 P at 2.82 Å, 3 Se (2 at 2.88 and 1 at 3.03 Å) and 2 Sb at 2.97 Å [YPSe₃, with angles of 89, 91, 93 and 177°]", "Sb": "6 Y at 2.97 Å [octahedron, angles 86 to 94°]", "P": "6 Y (2 at 2.82 and 4 at 2.83 Å)", "Se1": "6 Y (4 at 3.02 and 2 at 3.03 Å)", "Se2": "6 Y at 2.88 Å"}, "shortest_distances_of_other_pairs_Å": {"Y–Y": 3.88}, "lowest_mixture_of_other_formulas": [{"formula": "Y4PSe3", "space_group": "Cmmm", "share_of_atoms": 0.4, "formation_energy_eV_per_atom": -2.074, "structure_is_from": "Alexandria"}, {"formula": "Y2PSe", "space_group": "R-3m", "share_of_atoms": 0.3, "formation_energy_eV_per_atom": -2.07, "structure_is_by_analogy": true}, {"formula": "Y6Sb5Se", "space_group": "C2/m", "share_of_atoms": 0.3, "formation_energy_eV_per_atom": -1.53, "structure_is_from": "Alexandria"}], "energy_above_that_mixture_meV_per_atom": 39}, "structure": {"cell": {"a": 7.128, "b": 4.119, "c": 7.206, "beta": 109.37}, "sites": [["Y", "2m", 0.2375, 0, 0.7304], ["Y", "2n", 0.2485, 0.5, 0.2669], ["Sb", "1a", 0, 0, 0], ["P", "1f", 0, 0.5, 0.5], ["Se", "1e", 0.5, 0.5, 0], ["Se", "1g", 0.5, 0, 0.5]], "relaxed_in": "r²SCAN+rVV10", "before_relaxation": {"source": "a calculated one from the Alexandria database", "space_group": "P2/m", "cell": {"a": 7.167, "b": 4.141, "c": 7.26, "beta": 109.39}, "sites": [["Y", "2m", 0.2366, 0, 0.7293], ["Y", "2n", 0.2483, 0.5, 0.2684], ["Sb", "1a", 0, 0, 0], ["P", "1f", 0, 0.5, 0.5], ["Se", "1e", 0.5, 0.5, 0], ["Se", "1g", 0.5, 0, 0.5]]}}, "notes_on_the_results": {"notes": ["Through its 2 P and 3 Se, Y1 shares edges with 8 Y, and corners with 9 Y (Y–P/Se–Y 91 to 180°). Through its 1 P and 3 Se, Y2 shares edges with 5 Y, and corners with 10 Y (Y–P/Se–Y 91 to 180°). That count leaves out Sb.", "The formation energy is relative to hcp Y (ferromagnetic in r²SCAN+rVV10, unlike the real metal; the moments lower that metal by about 40 meV per Y atom), rhombohedral Sb, black P (measured enthalpies usually start from red P or else from white P, which lies higher) and trigonal Se.", "No lower state came from starting with parallel spins."], "on_the_method": {"known_error": "On compounds with a large volume per atom in our tests, it missed measured formation enthalpies by 0.06 eV per atom and volumes by 1.7% on average. Its competing phases and elements may have used any of our builds. Put on one zero, their energies agreed within 0.13 meV per atom in nine of ten, but about one magnetic run in fifty ended in another state."}}, "run_times": {"relaxation_and_ground_state": ["The learned potential PET-MAD, first guess at the structure, which DFT may not use (8 atoms): 12 s on 4 vCPUs (AMD EPYC).", "r²SCAN+rVV10 single point, 2 runs (8 atoms): 12 s (168 k-points, light settings) and 16 s (54 k-points, spin-polarised) on 4 vCPUs (AMD EPYC).", "r²SCAN+rVV10 single point, 3 runs (8 atoms): from 7 s (168 k-points, spin-polarised, light settings) to 14 s (420 k-points) on 16 vCPUs (AMD EPYC), summing to 30 s.", "r²SCAN+rVV10 relaxation (8 atoms, 200 k-points, 5 steps): 12 s on 16 vCPUs (AMD EPYC).", "r²SCAN+rVV10 single point with band energies (8 atoms, 240 k-points, bands at 324 k-points): 10 s on 16 vCPUs (AMD EPYC).", "r²SCAN+rVV10 single point with density of states (8 atoms, 96 k-points, 768-point k-mesh for the density of states): 8 s on 16 vCPUs (AMD EPYC).", "r²SCAN+rVV10+SOC single point with density of states (8 atoms, 96 k-points, 768-point k-mesh for the density of states): 38 s on 16 vCPUs (AMD EPYC).", "Together these used 29 vCPU-minutes."]}}